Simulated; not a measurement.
{"formula": "NaAc3Co2O9", "space_group": "P321", "property": "magnetic ground state among collinear orders", "method": {"name": "r²SCAN+U (U = 2.3 eV on Co)", "program": "dft", "known_error": "On oxides and halides with a U in our tests, it told rightly whether a magnet has a net moment or is an antiferromagnet in 158 of 184, missed measured ordered moments by 0.3 μB on average, and gave an order to 10 of 11 that really have none."}, "notes": ["The moments are spins alone, and a site's is that within a sphere whose radius is about 0.4 of its atom's shortest bond.", "A label such as O2 counts that element's sites, in the structure's order.", "The values with spin–orbit coupling rest on a further run, with no atom moved and the spins started along c. All the others leave it out.", "In our tests on oxides, the gap in r²SCAN with a U missed measured ones by 0.5 eV on average, and was about as often too wide as too narrow.", "With a U, an order of the d orbitals can distort a crystal far more than it really does."], "caution": "Some of these results are doubtful; see the notes after them.", "structure": {"cell": {"a": 5.551, "c": 6.848}, "sites": [["Na", "1a", 0, 0, 0], ["Co", "2d", "1/3", "2/3", 0.3361], ["Ac", "1b", 0, 0, 0.5], ["Ac", "2d", "1/3", "2/3", 0.8331], ["O", "3f", 0.4941, 0, 0.5], ["O", "6g", 0.1756, 0.8175, 0.1844]], "relaxed_in": "r²SCAN+U (U = 2.3 eV on Co)", "starting_structure": "a calculated one from the Alexandria database"}, "values": {"magnetic_order": "antiferromagnetic", "kind_of_order_is_decided_in_this_method": true, "net_moment_μB_per_formula_unit": 0.0, "site_moments_μB": {"Co": [1.03, -1.03], "O2": [0.04, -0.04]}, "with_spin_orbit": {"sizes_of_spin_moments_μB": {"Co": 1.03}}, "without_it_on_the_same_k_points": {"sizes_of_spin_moments_μB": {"Co": 1.03}}, "list_of_orders": [{"order": "the ground state's order (spins opposed in none of the Co–Co pairs at 3.91 Å and all at 5.61 Å)", "energy_meV_per_magnetic_atom": -0.7}, {"order": "parallel spins", "energy_meV_per_magnetic_atom": 0}, {"order": "spins opposed in 1/6 of the Co–Co pairs at 3.91 Å and 1/3 at 5.61 Å", "energy_meV_per_magnetic_atom": 1.0}, {"order": "spins opposed in 1/3 of the Co–Co pairs at 3.91 Å and 2/3 at 5.61 Å", "energy_meV_per_magnetic_atom": 2.2}, {"order": "spins opposed in all of the Co–Co pairs at 3.91 Å and all at 5.61 Å", "energy_meV_per_magnetic_atom": 8.0}]}, "ground_state": {"method": "r²SCAN+U", "program": "dft", "energy_above_hull_meV_per_atom": 13}, "notes_on_the_results": {"notes": ["By their coarse meshes of k-points, the list's energies can be several meV off.", "The crystal's structure is within 0.1 Å of space group P-3m1.", "The crystal's relaxation began in space group P-3m1 with 15 atoms in the primitive cell, and didn't keep that symmetry.", "Spins are parallel out to 5.55 Å, and opposed in all of the Co–Co pairs at 5.61 Å and in none at 6.79 Å. The spins form (001) layers 2.2 to 4.6 Å apart, two up and two down. The pairs that O bridges at over 140° are Co–O–Co at 3.91 Å (177°) and 3.93 Å (179°), all parallel.", "This is the lowest state found from 15 collinear starts. The list's distances and energies, per Co, are from rougher runs with fewer k-points, on the structure relaxed from parallel spins. With the full k-points, and relaxed only where that promised a gain, this state lies 0.7 meV per Co below parallel spins. Relaxing this order promised next to no gain, so its structure is the one to which the parallel start relaxed. The list leaves out further states, from +2.5 up.", "The electrons with a U may settle in several states, and this is the lowest that a search found in this cell. The orbitals with a U have less symmetry than the starting structure, and the atoms were free to follow. A run that starts from free atoms' orbitals, with high parallel spins, ends instead in a metal. That lies 51 meV per atom above the lowest state that a search of the orbitals finds, with both on a starting guess that a learned potential had relaxed and DFT hadn't."]}}